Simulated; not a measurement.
{"formula": "SrMgGa3", "space_group": "Cmcm", "property": "relaxed structure and formation energy", "method": {"name": "r²SCAN", "program": "dft", "known_error": "On alloys and other crystals with few anions or none in our tests, it missed measured formation enthalpies by 0.05 eV per atom and volumes by 1.5% on average. Its competing phases and elements may have used any of our builds. Put on one zero, their energies agreed within 0.13 meV per atom in nine of ten, but about one magnetic run in fifty ended in another state."}, "notes": ["A learned potential took the relaxation's first steps, and DFT finished it. No distortion of lower symmetry was looked for, except any that an order of spins or orbitals brings, so the crystal may be unstable against one.", "The hull is built from a list of measured and predicted phases of these elements, in the same method. Most of those were relaxed by a learned potential and then loosely by DFT, which in a few left the potential's cell as it was.", "The states at the Fermi level are averaged over about 0.1 eV.", "A label such as Ga1 counts that element's sites, in the structure's order.", "The formation energy is relative to fcc Sr (ferromagnetic in r²SCAN, unlike the real metal; the moments lower that metal by about 8 meV per Sr atom), hcp Mg and α-Ga."], "structure": {"cell": {"a": 4.496, "b": 24.446, "c": 4.256}, "sites": [["Sr", "4c", 0, 0.0781, 0.25], ["Mg", "4c", 0, 0.7947, 0.25], ["Ga", "4c", 0, 0.3708, 0.25], ["Ga", "4c", 0, 0.4744, 0.25], ["Ga", "4c", 0, 0.6833, 0.25]], "relaxed_in": "r²SCAN", "before_relaxation": {"source": "a calculated one from the Alexandria database", "space_group": "Cmcm", "cell": {"a": 4.475, "b": 24.788, "c": 4.306}, "sites": [["Sr", "4c", 0, 0.0789, 0.25], ["Mg", "4c", 0, 0.7949, 0.25], ["Ga", "4c", 0, 0.3709, 0.25], ["Ga", "4c", 0, 0.474, 0.25], ["Ga", "4c", 0, 0.6846, 0.25]]}}, "values": {"formation_energy_eV_per_atom": -0.404, "energy_above_hull_meV_per_atom": 56, "cohesive_energy_eV_per_atom": 2.81, "band_gap_eV": 0.0, "states_at_fermi_level_per_eV_per_atom": 0.35, "unenhanced_sommerfeld_coefficient_mJ_per_K2_per_mol_of_atoms": 0.82, "density_g_per_cm3": 4.56, "volume_Å3_per_atom": 23.39, "magnetic_order": "none", "dimensions_of_bonding": 3, "is_polar": false, "nearest_neighbours_Å": {"Ga–Ga": 2.47, "Mg–Ga": 2.72, "Sr–Ga": 3.34}, "neighbours": {"Sr": "12 Ga at 3.34 to 3.42 Å and 2 Mg at 3.77 Å", "Mg": "7 Ga (1 at 2.72, 2 at 2.92 and 4 at 3.14 Å) and 2 Sr at 3.77 Å", "Ga1": "3 Ga (2 at 2.51 and 1 at 2.53 Å), 2 Mg at 2.92 Å and 4 Sr at 3.34 Å", "Ga2": "3 Ga (2 at 2.47 and 1 at 2.53 Å) and 6 Sr (4 at 3.35 and 2 at 3.39 Å)", "Ga3": "2 Ga at 2.51 Å, 5 Mg (1 at 2.72 and 4 at 3.14 Å) and 2 Sr at 3.42 Å"}, "shortest_distances_of_other_pairs_Å": {"Mg–Mg": 3.79}, "lowest_mixture_of_other_formulas": [{"formula": "Sr2MgGa7", "space_group": "P-4m2", "share_of_atoms": 0.667, "formation_energy_eV_per_atom": -0.469, "structure_is_from": "Alexandria"}, {"formula": "SrMg2Ga2", "space_group": "I4/mmm", "share_of_atoms": 0.333, "formation_energy_eV_per_atom": -0.39, "structure_is_from": "OQMD"}], "energy_above_that_mixture_meV_per_atom": 38}, "notes_on_the_results": {"notes": ["The crystal lies 56 meV per atom above another structure of this formula, one built by analogy with a form of SrMgIn₃, in space group I-4m2. That structure has a formation energy of −0.460 eV per atom and 22.0 Å³ per atom, and is listed with 5 atoms in its primitive cell. On its own mesh of k-points, that structure's gap is zero in r²SCAN.", "No moments survive from a start with parallel spins."]}, "run_times": {"relaxation_and_ground_state": ["The learned potential PET-MAD, first guess at the structure, which DFT may not use (10 atoms): 11 s on 4 vCPUs (AMD EPYC).", "r²SCAN single point, 4 runs (10 atoms): from 20 s (40 k-points, spin-polarised) to 68 s (384 k-points) on 4 vCPUs (Intel Xeon), summing to 2.7 min.", "r²SCAN relaxation, 2 runs (10 atoms): 10 s (168 k-points, 6 steps) and 27 s (384 k-points, 4 steps) on 16 vCPUs (Intel Xeon).", "r²SCAN single point with band energies (10 atoms, 243 k-points, bands at 177 k-points): 14 s on 16 vCPUs (Intel Xeon).", "Together these used 25 vCPU-minutes."]}}